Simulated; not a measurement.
{"formula": "V8Rh", "space_group": "I4/mmm", "property": "magnetic ground state among collinear orders", "method": {"name": "r²SCAN", "program": "dft", "known_error": "On metals of V to Ni other than oxides and halides in our tests, it told rightly whether a magnet has a net moment or is an antiferromagnet in 82 of 96, made strong magnets' net moments 14% too large on average, and gave moments to 13 of 22 that have no magnetic order. Its competing phases and elements may have used one too. Put on one zero, their energies agreed within 0.13 meV per atom in nine of ten, but about one magnetic run in fifty ended in another state."}, "notes": ["The moments are spins alone, and a site's is that within a sphere whose radius is about 0.4 of its atom's shortest bond.", "A label such as V2 counts that element's sites, in the structure's order."], "caution": "Some of these results are doubtful; see the notes after them.", "values": {"magnetic_order": "ferromagnetic", "kind_of_order_is_decided_in_this_method": false, "net_moment_μB_per_formula_unit": 0.41, "magnetisation_T": 0.04, "site_moments_μB": {"V2": 0.09}, "spin_polarisation_at_fermi_level_percent": -9, "list_of_orders": [{"order": "parallel spins", "energy_meV_per_magnetic_atom": 0}, {"order": "no moments", "energy_meV_per_magnetic_atom": 1.1}]}, "structure": {"cell": {"a": 8.923, "c": 2.987}, "sites": [["V", "8h", 0.3307, 0.3307, 0], ["V", "8i", 0.3339, 0, 0], ["Rh", "2a", 0, 0, 0]], "relaxed_in": "r²SCAN", "starting_structure": "a calculated one from the Open Quantum Materials Database"}, "ground_state": {"method": "r²SCAN", "program": "dft", "energy_above_hull_meV_per_atom": 2}, "notes_on_the_results": {"notes": ["By their coarse meshes of k-points, the list's energies can be several meV off.", "The polarisation is averaged over about 0.1 eV, and is negative since it favours the minority spin.", "The magnetic order is undecided, since the lowest states are too close to rank with confidence. One of them has no moments, and the values are for another. DFT often gives a metal weak moments that the real one lacks, so this one's may not be real.", "This is the lowest state found from nine collinear starts. The list's distances and energies, per magnetic atom, are from rougher runs with fewer k-points, on the structure relaxed from parallel spins. With the full k-points, and relaxed only where that promised a gain, the best other state lies 0.3 meV per magnetic atom higher. The atoms that count as magnetic here are half of the V."]}}